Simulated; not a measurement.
{"formula": "TiIrAu", "space_group": "Cmcm", "property": "Mössbauer parameters", "of": {"nucleus": "193Ir"}, "method": {"name": "r²SCAN", "program": "dft", "known_error": "These runs use's own PAW data, which differ from the ground state's."}, "notes": ["Spin–orbit coupling is left out, which can move the gradients at and beside Ir and Au. In our tests it moved some heavy elements' by next to nothing, and Bi's in Bi₂Se₃ by over half."], "values": {"sites": {"Ir": {"isomer_shift_mm_per_s": 0.84, "quadrupole_splitting_mm_per_s": -1.75, "Vzz_1e21_V_per_m2": -10.9, "asymmetry": 0.52, "Vzz_axis": "along c"}}}, "structure": {"cell": {"a": 2.99, "b": 14.368, "c": 4.412}, "sites": [["Ti", "4c", 0, 0.0907, 0.25], ["Ir", "4c", 0, 0.4395, 0.25], ["Au", "4c", 0, 0.7716, 0.25]], "relaxed_in": "r²SCAN", "starting_structure": "a calculated one from the Alexandria database"}, "ground_state": {"method": "r²SCAN", "program": "dft", "energy_above_hull_meV_per_atom": 77, "magnetic_order": "none"}, "notes_on_the_results": {"notes": ["The parameters are for atoms at rest. Velocities are for the γ ray of 73 keV. The splitting has the sign of eQVzz, for the ground level's tabulated quadrupole moment Q of +751 mb (Stone, IAEA, INDC(NDS)-0833, 2021).", "By Löwdin's projections in the DFT code, Ir's d orbitals hold 8.03 electrons, and dxy + dx²−y² − (dxz + dyz)/2 − dz² is −0.03, with z along the axis of Vzz. These counts move charge from anions to cations, so they compare only between sites with like neighbours, and to about 0.03 electron. A positive imbalance makes Vzz more positive, but uneven p orbitals, which aren't counted, often outweigh it.", "The isomer shift is against Ir metal, from the density at the nucleus by a straight line that is fitted to the measured shifts of 7 sites. So few sites make the known error itself unsure, and five of them are complex ions, which we calculated in salts of our own choice."]}, "run_times": {"this_property": ["r²SCAN single point with electric field gradients (6 atoms, 4,160 k-points): 48 s on 4 vCPUs (Intel Xeon).", "r²SCAN single point with electric field gradients on a coarser k-mesh as a check (6 atoms, 1,980 k-points): 57 s on 4 vCPUs (Intel Xeon).", "r²SCAN single point (6 atoms, 960 k-points): 43 s on 4 vCPUs (Intel Xeon).", "Together these used 9.9 vCPU-minutes."]}}